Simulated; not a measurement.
{"material": "Mo on 6H-SiC(000-1)", "family": "contacts to silicon carbide", "design": {"semiconductor": "6H-SiC", "face": "(000-1)", "contact": "Mo"}, "name": "Mo on 6H-SiC(000-1)", "semiconductor": "6H-SiC", "semiconductor_face": "(000-1)", "contact": "Mo", "contact_structure": "bcc", "contact_space_group": "Im-3m", "spin": "none, so any magnetic order is left out", "terminating_element": null, "segregated_element": null, "method": "Periodic cells of alternating semiconductor and contact, each with two interfaces and its own orientation of the contact, which takes the strain. The learned potential PET-MAD chose each cell's endings and arrangement. Our DFT code then relaxed all but the semiconductor's middle in r²SCAN (PAW, 480 eV). A barrier joins r²SCAN's Fermi level to the bulk's HSE06 band edges through the electrostatic potential in that middle, with spin–orbit coupling in the valence edge. It is the named face's, and the interface energy is the mean of that face's and the opposite one's. The interface energy is against the bulk semiconductor and the strained contact, whose strain energy is the learned potential's, at the chemical potentials given, which are in the middle of any range that is left free, and against the pure element for any added atoms. That with no reservoir has each cell at the potentials that favour it least, of those that the two crystals allow. A relaxation has settled once its forces are under 0.12 eV/Å and the next step promises under 0.03 eV, or once they are under 0.35 eV/Å and two steps have gained under 0.03 eV.", "check_against_measurements": {"summary": "This method failed its comparison with measurements on such contacts. Against 8 published barriers of cleanly laid or reacted contacts on bare 6H-SiC, it was 0.39 eV off (root mean square), and 0.18 eV too high on average. Seven more, on oxygen-covered 3C-SiC, were 0.71 eV too low. Over all 15, the difference between two contacts was 0.51 eV off, which is worse than the 0.41 eV of predicting none, and had the right sign in only 12 of 23 pairs that differ by 0.2 eV or more. Most compounds, and interface energies, are unchecked. The calculated gaps are 0.11 to 0.14 eV under the measured ones in Hara's thesis (Kyoto University). So these values are this method's, and aren't known to be a real contact's.", "properties": {}}, "notes": ["on this polar face the barrier is rough, as the potential's slope in the semiconductor's middle is followed in a straight line to the face", "every interface is clean and at 0 K; the search lets the outer 3 to 4 Å of each crystal mix, which for a reactive metal can take up most or all of the contact, as that may be only 11 Å thick", "the search is short and can miss the lowest arrangement, and the barriers have no image lowering or band bending", "the k-mesh is shifted to leave out the zone's centre, so states at a band's very edge aren't sampled; a negative barrier means that the Fermi level lies in the band, and its size is rough", "VASP supplied the band edges' small steps from the k-mesh to the true extrema, and the spin–orbit shift", "the search could add or remove outer atoms, so the element that meets the contact needn't be the one that usually ends this face"], "electron_barrier_eV": 0.85, "hole_barrier_eV": 2.06, "hse06_band_gap_eV": 2.91, "interface_energy_J_per_m2": 1.78, "interface_energy_with_no_reservoir_J_per_m2": 2.21, "values_are": "means over the cells", "cells_without_a_result": 0, "barrier_standard_error_eV": 0.41, "barrier_standard_error_is": "from these cells' scatter", "chemical_potentials_against_the_elements_eV": {"Si": -0.36, "C": -0.36, "Mo": 0.0}, "cells": [{"contact_face": "(110)", "contact_strains_percent": [4.6, -2.4], "area_angstrom2": 57.4, "formula": "C56Mo46Si65", "electron_barrier_eV": 0.48, "hole_barrier_eV": 2.43, "interface_energy_J_per_m2": 1.68, "rough_electron_barrier_at_the_opposite_face_eV": 0.36, "k_mesh": [6, 4, 1], "largest_force_eV_per_angstrom": 0.073, "relaxation_settled": true, "thickest_mixed_layer_angstrom": 0.6, "contact_atoms": 46, "contact_atoms_over_3.6_angstrom_from_the_semiconductors": 27, "structure_from_the_learned_potential": {"lattice_angstrom": [[4.615, 2.664, 0.0], [-7.692, 7.993, 0.0], [-2.754, 2.266, 35.106]], "species": ["Mo", "Mo", "Mo", "Mo", "Mo", "Mo", "Mo", "Mo", "Si", "Si", "Mo", "Mo", "Mo", "Mo", "Mo", "Mo", "Si", "Si", "Si", "Si", "Si", "Si", "Si", "C", "C", "C", "C", "C", "C", "C", "Si", "Si", "Si", "Si", "Si", "Si", "Si", "C", "C", "C", "C", "C", "C", "C", "Si", "Si", "Si", "Si", "Si", "Si", "Si", "C", "C", "C", "C", "C", "C", "C", "Si", "Si", "Si", "Si", "Si", "Si", "Si", "C", "C", "C", "C", "C", "C", "C", "Si", "Si", "Si", "Si", "Si", "Si", "Si", "C", "C", "C", "C", "C", "C", "C", "Si", "Si", "Si", "Si", "Si", "Si", "Si", "C", "C", "C", "C", "C", "C", "C", "Si", "Si", "Si", "Si", "Si", "Si", "Si", "C", "C", "C", "C", "C", "C", "C", "Si", "Si", "Si", "Si", "Si", "Si", "Si", "C", "C", "C", "C", "C", "C", "C", "Si", "Si", "Si", "Si", "Si", "Si", "Si", "Mo", "Mo", "Mo", "Mo", "Mo", "Mo", "Mo", "Mo", "Mo", "Mo", "Mo", "Mo", "Mo", "Mo", "Mo", "Mo", "Mo", "Mo", "Mo", "Mo", "Mo", "Mo", "Mo", "Mo", "Mo", "Mo", "Mo", "Mo", "Mo", "Mo", "Mo", "Mo"], "cartesian_positions_angstrom": [[-5.432, 7.576, -14.735], [-4.203, 9.863, -14.704], [-2.042, 7.95, -14.676], [0.253, 1.523, -14.567], [-3.42, 5.637, -14.523], [1.633, 3.852, -14.469], [-0.164, 5.962, -14.459], [-1.571, 3.576, -14.437], [-2.605, 9.993, -12.85], [-3.652, 7.818, -12.828], [1.875, 1.265, -12.386], [0.013, 3.658, -12.348], [-3.16, 3.491, -12.344], [-5.06, 5.89, -12.357], [3.227, 3.763, -12.351], [-1.762, 6.039, -12.331], [-3.104, 7.11, -10.394], [-6.175, 7.114, -10.391], [0.049, 1.824, -10.375], [1.555, 4.436, -10.362], [-0.035, 7.046, -10.36], [-1.56, 4.402, -10.353], [-4.532, 9.818, -10.354], [-6.113, 8.905, -9.805], [-4.638, 6.201, -9.801], [-1.578, 6.185, -9.761], [3.12, 3.588, -9.758], [0.012, 3.568, -9.746], [-3.094, 3.532, -9.744], [-3.061, 8.882, -9.748], [-6.135, 8.892, -7.881], [-4.629, 6.207, -7.878], [3.092, 3.572, -7.861], [-1.557, 6.206, -7.86], [0.003, 3.564, -7.853], [-3.086, 3.551, -7.85], [-3.07, 8.879, -7.855], [1.549, 2.672, -7.266], [-4.614, 7.987, -7.266], [-7.679, 8.002, -7.267], [-3.092, 5.327, -7.254], [-1.537, 2.675, -7.249], [-0.008, 5.333, -7.249], [-1.541, 7.983, -7.255], [-4.614, 7.992, -5.352], [-3.081, 5.329, -5.346], [-1.537, 7.991, -5.348], [-1.537, 2.667, -5.344], [-0.002, 5.33, -5.343], [0.007, 0.004, -5.352], [1.544, 2.666, -5.351], [1.542, 0.89, -4.729], [-4.617, 6.218, -4.726], [-3.076, 8.883, -4.731], [-3.078, 3.553, -4.725], [-1.541, 6.216, -4.725], [3.081, 3.554, -4.728], [0.003, 3.552, -4.726], [1.538, 0.888, -2.831], [-4.615, 6.217, -2.831], [-3.077, 8.882, -2.831], [-3.077, 3.553, -2.831], [-1.538, 6.217, -2.831], [3.077, 3.553, -2.831], [0.0, 3.553, -2.831], [0.0, 1.776, -2.204], [-6.153, 7.105, -2.204], [-4.615, 9.77, -2.204], [0.0, 7.105, -2.204], [-3.077, 7.105, -2.204], [1.538, 4.441, -2.204], [-1.538, 4.441, -2.204], [0.0, 1.776, -0.317], [-6.153, 7.105, -0.317], [-4.615, 9.77, -0.317], [0.0, 7.105, -0.317], [-3.077, 7.105, -0.317], [1.538, 4.441, -0.317], [-1.538, 4.441, -0.317], [-4.615, 7.993, 0.307], [-3.077, 5.329, 0.307], [-1.538, 7.993, 0.307], [-1.538, 2.664, 0.307], [0.0, 5.329, 0.307], [0.0, 0.0, 0.307], [1.538, 2.664, 0.307], [-4.615, 7.993, 2.2], [-3.077, 5.329, 2.2], [-1.538, 7.993, 2.2], [-1.538, 2.664, 2.2], [0.0, 5.329, 2.2], [0.0, 0.0, 2.2], [1.538, 2.664, 2.2], [0.0, 1.776, 2.831], [-6.153, 7.105, 2.831], [-4.615, 9.77, 2.831], [0.0, 7.105, 2.831], [-3.077, 7.105, 2.831], [1.538, 4.441, 2.831], [-1.538, 4.441, 2.831], [-0.007, 1.768, 4.718], [-6.154, 7.099, 4.717], [-4.619, 9.758, 4.717], [0.005, 7.113, 4.701], [-3.073, 7.107, 4.71], [1.534, 4.436, 4.709], [-1.532, 4.446, 4.701], [1.531, 0.875, 5.364], [-4.606, 6.219, 5.356], [-3.076, 8.875, 5.367], [-3.071, 3.56, 5.32], [-1.527, 6.226, 5.335], [3.065, 3.538, 5.354], [-0.008, 3.549, 5.353], [-3.064, 3.572, 7.177], [-1.506, 6.239, 7.202], [3.04, 3.522, 7.229], [-4.587, 6.226, 7.234], [-0.023, 3.548, 7.232], [-6.175, 8.854, 7.245], [-3.074, 8.87, 7.249], [0.028, 5.351, 7.824], [-1.579, 2.642, 7.834], [-3.024, 5.351, 7.843], [1.484, 2.631, 7.867], [-1.503, 8.007, 7.873], [4.579, 2.643, 7.886], [-4.615, 7.99, 7.898], [0.234, 5.506, 9.674], [-1.809, 2.513, 9.685], [-2.829, 5.418, 9.713], [1.284, 2.56, 9.728], [-1.377, 7.996, 9.751], [4.471, 2.637, 9.76], [-4.603, 7.989, 9.786], [-0.406, 1.841, 11.55], [-1.135, 6.17, 11.56], [-4.362, 5.903, 11.585], [2.836, 2.116, 11.591], [0.94, 4.175, 11.618], [-2.475, 3.852, 11.633], [-2.97, 8.208, 11.644], [-6.237, 7.817, 11.649], [-0.77, 4.011, 13.802], [2.527, 4.329, 13.827], [0.545, 6.36, 13.834], [1.177, 2.004, 13.857], [-2.711, 6.02, 13.864], [-1.339, 8.327, 13.878], [-3.262, 10.346, 13.879], [-4.604, 8.001, 13.894], [2.802, 2.177, 16.064], [-6.23, 7.826, 16.079], [0.854, 4.192, 16.043], [-0.476, 1.858, 16.053], [-1.072, 6.174, 16.078], [-2.426, 3.851, 16.053], [-2.969, 8.165, 16.095], [-4.325, 5.836, 16.095], [1.166, 2.002, 18.244], [-3.237, 10.317, 18.285], [-0.804, 4.034, 18.27], [2.488, 4.353, 18.239], [-2.701, 6.016, 18.36], [0.559, 6.36, 18.324], [-4.597, 7.993, 18.339], [-1.337, 8.337, 18.369]]}, "structure_relaxed_in_r2scan": {"lattice_angstrom": [[4.615, 2.664, 0.0], [-7.692, 7.993, 0.0], [-2.709, 2.225, 35.059]], "species": ["Mo", "Mo", "Mo", "Mo", "Mo", "Mo", "Mo", "Mo", "Si", "Si", "Mo", "Mo", "Mo", "Mo", "Mo", "Mo", "Si", "Si", "Si", "Si", "Si", "Si", "Si", "C", "C", "C", "C", "C", "C", "C", "Si", "Si", "Si", "Si", "Si", "Si", "Si", "C", "C", "C", "C", "C", "C", "C", "Si", "Si", "Si", "Si", "Si", "Si", "Si", "C", "C", "C", "C", "C", "C", "C", "Si", "Si", "Si", "Si", "Si", "Si", "Si", "C", "C", "C", "C", "C", "C", "C", "Si", "Si", "Si", "Si", "Si", "Si", "Si", "C", "C", "C", "C", "C", "C", "C", "Si", "Si", "Si", "Si", "Si", "Si", "Si", "C", "C", "C", "C", "C", "C", "C", "Si", "Si", "Si", "Si", "Si", "Si", "Si", "C", "C", "C", "C", "C", "C", "C", "Si", "Si", "Si", "Si", "Si", "Si", "Si", "C", "C", "C", "C", "C", "C", "C", "Si", "Si", "Si", "Si", "Si", "Si", "Si", "Mo", "Mo", "Mo", "Mo", "Mo", "Mo", "Mo", "Mo", "Mo", "Mo", "Mo", "Mo", "Mo", "Mo", "Mo", "Mo", "Mo", "Mo", "Mo", "Mo", "Mo", "Mo", "Mo", "Mo", "Mo", "Mo", "Mo", "Mo", "Mo", "Mo", "Mo", "Mo"], "cartesian_positions_angstrom": [[-5.464, 7.623, -14.709], [-4.232, 9.937, -14.693], [-2.093, 7.959, -14.675], [0.245, 1.608, -14.563], [-3.471, 5.629, -14.535], [1.608, 3.924, -14.5], [-0.213, 5.968, -14.481], [-1.609, 3.611, -14.489], [-2.622, 9.969, -12.862], [-3.694, 7.832, -12.826], [1.855, 1.194, -12.303], [0.013, 3.662, -12.317], [-3.164, 3.5, -12.315], [-5.083, 5.896, -12.345], [3.232, 3.767, -12.379], [-1.796, 6.061, -12.333], [-3.075, 7.118, -10.404], [-6.17, 7.104, -10.404], [0.038, 1.82, -10.399], [1.564, 4.423, -10.386], [-0.028, 7.038, -10.384], [-1.559, 4.405, -10.377], [-4.52, 9.812, -10.367], [-6.118, 8.895, -9.8], [-4.617, 6.21, -9.796], [-1.564, 6.186, -9.733], [3.122, 3.578, -9.733], [0.013, 3.565, -9.734], [-3.087, 3.527, -9.73], [-3.055, 8.882, -9.718], [-6.136, 8.889, -7.896], [-4.625, 6.206, -7.89], [3.095, 3.567, -7.861], [-1.55, 6.203, -7.86], [0.006, 3.558, -7.863], [-3.082, 3.546, -7.86], [-3.068, 8.88, -7.855], [1.552, 2.667, -7.256], [-4.614, 7.986, -7.258], [-7.675, 8.001, -7.25], [-3.089, 5.323, -7.246], [-1.534, 2.672, -7.237], [-0.004, 5.326, -7.236], [-1.536, 7.983, -7.243], [-4.616, 7.99, -5.357], [-3.082, 5.328, -5.35], [-1.535, 7.99, -5.351], [-1.537, 2.667, -5.347], [-0.001, 5.327, -5.346], [0.008, 0.004, -5.354], [1.543, 2.663, -5.355], [1.543, 0.889, -4.719], [-4.616, 6.217, -4.718], [-3.076, 8.881, -4.725], [-3.077, 3.552, -4.717], [-1.54, 6.214, -4.718], [3.08, 3.553, -4.721], [0.004, 3.551, -4.718], [1.538, 0.888, -2.831], [-4.615, 6.217, -2.831], [-3.077, 8.882, -2.831], [-3.077, 3.553, -2.831], [-1.538, 6.217, -2.831], [3.077, 3.553, -2.831], [0.0, 3.553, -2.831], [0.0, 1.776, -2.204], [-6.153, 7.105, -2.204], [-4.615, 9.77, -2.204], [0.0, 7.105, -2.204], [-3.077, 7.105, -2.204], [1.538, 4.441, -2.204], [-1.538, 4.441, -2.204], [0.0, 1.776, -0.317], [-6.153, 7.105, -0.317], [-4.615, 9.77, -0.317], [0.0, 7.105, -0.317], [-3.077, 7.105, -0.317], [1.538, 4.441, -0.317], [-1.538, 4.441, -0.317], [-4.615, 7.993, 0.307], [-3.077, 5.329, 0.307], [-1.538, 7.993, 0.307], [-1.538, 2.664, 0.307], [0.0, 5.329, 0.307], [0.0, 0.0, 0.307], [1.538, 2.664, 0.307], [-4.615, 7.993, 2.2], [-3.077, 5.329, 2.2], [-1.538, 7.993, 2.2], [-1.538, 2.664, 2.2], [0.0, 5.329, 2.2], [0.0, 0.0, 2.2], [1.538, 2.664, 2.2], [0.0, 1.776, 2.831], [-6.153, 7.105, 2.831], [-4.615, 9.77, 2.831], [0.0, 7.105, 2.831], [-3.077, 7.105, 2.831], [1.538, 4.441, 2.831], [-1.538, 4.441, 2.831], [-0.006, 1.772, 4.726], [-6.153, 7.102, 4.725], [-4.618, 9.762, 4.725], [0.006, 7.114, 4.712], [-3.071, 7.108, 4.721], [1.534, 4.44, 4.72], [-1.533, 4.447, 4.714], [1.532, 0.88, 5.356], [-4.606, 6.222, 5.351], [-3.075, 8.879, 5.359], [-3.072, 3.562, 5.324], [-1.526, 6.226, 5.337], [3.065, 3.543, 5.348], [-0.007, 3.552, 5.353], [-3.061, 3.574, 7.2], [-1.505, 6.241, 7.223], [3.043, 3.528, 7.236], [-4.59, 6.228, 7.245], [-0.018, 3.551, 7.248], [-6.176, 8.86, 7.249], [-3.074, 8.876, 7.256], [0.032, 5.353, 7.833], [-1.573, 2.648, 7.838], [-3.028, 5.354, 7.841], [1.491, 2.636, 7.864], [-1.508, 8.009, 7.866], [4.579, 2.65, 7.874], [-4.617, 7.994, 7.877], [0.235, 5.494, 9.697], [-1.783, 2.51, 9.7], [-2.856, 5.42, 9.722], [1.316, 2.563, 9.743], [-1.422, 8.009, 9.755], [4.481, 2.66, 9.76], [-4.622, 7.994, 9.766], [-0.393, 1.873, 11.57], [-1.162, 6.143, 11.552], [-4.4, 5.866, 11.585], [2.855, 2.149, 11.6], [0.952, 4.168, 11.633], [-2.501, 3.845, 11.629], [-3.011, 8.195, 11.607], [-6.233, 7.82, 11.604], [-0.783, 4.017, 13.775], [2.516, 4.339, 13.814], [0.542, 6.362, 13.821], [1.179, 1.997, 13.829], [-2.729, 6.02, 13.836], [-1.362, 8.327, 13.835], [-3.251, 10.346, 13.843], [-4.612, 7.998, 13.855], [2.805, 2.182, 16.023], [-6.23, 7.829, 16.036], [0.858, 4.191, 16.021], [-0.473, 1.868, 16.018], [-1.08, 6.171, 16.03], [-2.429, 3.844, 16.036], [-2.972, 8.172, 16.044], [-4.333, 5.842, 16.053], [1.163, 2.001, 18.208], [-3.231, 10.325, 18.24], [-0.808, 4.031, 18.217], [2.479, 4.348, 18.207], [-2.703, 6.021, 18.306], [0.562, 6.363, 18.268], [-4.593, 7.999, 18.286], [-1.334, 8.333, 18.314]]}}, {"contact_face": "(211)", "contact_strains_percent": [3.6, -2.4], "area_angstrom2": 24.6, "formula": "C24Mo18Si27", "electron_barrier_eV": 2.09, "hole_barrier_eV": 0.82, "interface_energy_J_per_m2": 1.71, "rough_electron_barrier_at_the_opposite_face_eV": 0.67, "k_mesh": [6, 6, 1], "largest_force_eV_per_angstrom": 0.103, "relaxation_settled": true, "thickest_mixed_layer_angstrom": 0.4, "contact_atoms": 18, "contact_atoms_over_3.6_angstrom_from_the_semiconductors": 9, "structure_from_the_learned_potential": {"lattice_angstrom": [[4.615, 2.664, 0.0], [-4.615, 2.664, 0.0], [-0.775, 1.332, 33.936]], "species": ["Mo", "Mo", "Mo", "Mo", "Si", "Mo", "Si", "Si", "Si", "C", "C", "C", "Si", "Si", "Si", "C", "C", "C", "Si", "Si", "Si", "C", "C", "C", "Si", "Si", "Si", "C", "C", "C", "Si", "Si", "Si", "C", "C", "C", "Si", "Si", "Si", "C", "C", "C", "Si", "Si", "Si", "C", "C", "C", "Si", "Si", "Si", "C", "C", "C", "Si", "Si", "Mo", "Mo", "Mo", "Mo", "Mo", "Mo", "Mo", "Mo", "Mo", "Mo", "Mo", "Mo", "Mo"], "cartesian_positions_angstrom": [[-1.476, 2.629, -14.841], [0.813, 1.307, -14.779], [3.536, 2.292, -13.406], [1.321, 3.783, -13.411], [-0.668, 2.158, -12.593], [-3.024, 3.518, -12.222], [3.128, 1.814, -10.444], [1.533, 4.382, -10.44], [-0.033, 1.798, -10.297], [-3.069, 3.552, -9.807], [3.063, 3.548, -9.734], [-0.0, 3.569, -9.734], [-3.07, 3.55, -7.894], [3.071, 3.549, -7.856], [0.002, 3.562, -7.855], [-1.541, 2.668, -7.255], [0.006, 0.008, -7.252], [1.536, 2.657, -7.251], [-1.54, 2.667, -5.352], [0.005, 0.004, -5.351], [1.539, 2.661, -5.351], [1.54, 0.888, -4.719], [-1.538, 0.889, -4.726], [0.001, 3.554, -4.726], [1.538, 0.888, -2.831], [-1.538, 0.888, -2.831], [0.0, 3.553, -2.831], [0.0, 1.776, -2.204], [1.538, 4.441, -2.204], [-1.538, 4.441, -2.204], [0.0, 1.776, -0.317], [1.538, 4.441, -0.317], [-1.538, 4.441, -0.317], [-1.538, 2.664, 0.307], [0.0, 0.0, 0.307], [1.538, 2.664, 0.307], [-1.538, 2.664, 2.2], [0.0, 0.0, 2.2], [1.538, 2.664, 2.2], [0.0, 1.776, 2.831], [1.538, 4.441, 2.831], [-1.538, 4.441, 2.831], [0.004, 1.778, 4.724], [1.537, 4.44, 4.726], [-1.539, 4.434, 4.724], [1.534, 0.885, 5.357], [-1.532, 0.882, 5.329], [-0.001, 3.555, 5.357], [-1.512, 0.868, 7.212], [1.517, 0.875, 7.268], [-0.003, 3.572, 7.269], [-1.539, 2.65, 7.817], [1.547, 2.666, 7.819], [-0.008, 0.0, 7.922], [-1.704, 2.356, 9.673], [1.729, 2.957, 9.673], [-0.108, 0.069, 10.175], [0.082, 2.549, 11.491], [-2.165, 3.983, 11.491], [-1.84, 1.063, 12.728], [-4.115, 2.374, 12.749], [0.851, 2.172, 14.021], [-1.459, 3.502, 14.033], [-1.089, 0.63, 15.273], [-3.399, 1.954, 15.301], [1.601, 1.734, 16.603], [-0.698, 3.067, 16.596], [-0.307, 0.193, 17.922], [-2.627, 1.495, 17.912]]}, "structure_relaxed_in_r2scan": {"lattice_angstrom": [[4.615, 2.664, 0.0], [-4.615, 2.664, 0.0], [-0.76, 1.347, 33.901]], "species": ["Mo", "Mo", "Mo", "Mo", "Si", "Mo", "Si", "Si", "Si", "C", "C", "C", "Si", "Si", "Si", "C", "C", "C", "Si", "Si", "Si", "C", "C", "C", "Si", "Si", "Si", "C", "C", "C", "Si", "Si", "Si", "C", "C", "C", "Si", "Si", "Si", "C", "C", "C", "Si", "Si", "Si", "C", "C", "C", "Si", "Si", "Si", "C", "C", "C", "Si", "Si", "Mo", "Mo", "Mo", "Mo", "Mo", "Mo", "Mo", "Mo", "Mo", "Mo", "Mo", "Mo", "Mo"], "cartesian_positions_angstrom": [[-1.495, 2.647, -14.841], [0.806, 1.312, -14.755], [3.548, 2.307, -13.388], [1.322, 3.763, -13.385], [-0.696, 2.177, -12.593], [-3.002, 3.524, -12.223], [3.149, 1.816, -10.456], [1.539, 4.362, -10.463], [-0.041, 1.8, -10.318], [-3.067, 3.55, -9.838], [3.071, 3.544, -9.734], [0.009, 3.56, -9.733], [-3.07, 3.549, -7.902], [3.072, 3.549, -7.86], [0.0, 3.562, -7.86], [-1.543, 2.668, -7.257], [0.009, 0.008, -7.255], [1.535, 2.655, -7.259], [-1.54, 2.665, -5.352], [0.009, 0.004, -5.35], [1.539, 2.658, -5.353], [1.544, 0.889, -4.721], [-1.537, 0.886, -4.73], [0.002, 3.553, -4.731], [1.538, 0.888, -2.831], [-1.538, 0.888, -2.831], [0.0, 3.553, -2.831], [0.0, 1.776, -2.204], [1.538, 4.441, -2.204], [-1.538, 4.441, -2.204], [0.0, 1.776, -0.317], [1.538, 4.441, -0.317], [-1.538, 4.441, -0.317], [-1.538, 2.664, 0.307], [0.0, 0.0, 0.307], [1.538, 2.664, 0.307], [-1.538, 2.664, 2.2], [0.0, 0.0, 2.2], [1.538, 2.664, 2.2], [0.0, 1.776, 2.831], [1.538, 4.441, 2.831], [-1.538, 4.441, 2.831], [0.003, 1.777, 4.722], [1.537, 4.441, 4.725], [-1.54, 4.434, 4.721], [1.534, 0.885, 5.356], [-1.53, 0.881, 5.322], [-0.002, 3.556, 5.353], [-1.512, 0.869, 7.199], [1.52, 0.873, 7.263], [-0.0, 3.569, 7.26], [-1.537, 2.645, 7.808], [1.551, 2.667, 7.808], [-0.008, -0.0, 7.938], [-1.697, 2.353, 9.648], [1.719, 2.951, 9.647], [-0.139, 0.064, 10.192], [0.083, 2.564, 11.502], [-2.165, 3.981, 11.488], [-1.854, 1.066, 12.761], [-4.113, 2.38, 12.767], [0.872, 2.164, 14.031], [-1.446, 3.492, 14.042], [-1.081, 0.632, 15.293], [-3.389, 1.964, 15.316], [1.604, 1.744, 16.584], [-0.686, 3.091, 16.583], [-0.299, 0.215, 17.898], [-2.616, 1.515, 17.883]]}}, {"contact_face": "(110)", "contact_strains_percent": [-0.4, -2.4], "area_angstrom2": 41.0, "formula": "C40Mo34Si47", "electron_barrier_eV": 0.38, "hole_barrier_eV": 2.53, "interface_energy_J_per_m2": 2.04, "rough_electron_barrier_at_the_opposite_face_eV": 1.19, "k_mesh": [6, 4, 1], "largest_force_eV_per_angstrom": 0.056, "relaxation_settled": true, "thickest_mixed_layer_angstrom": 0.5, "contact_atoms": 34, "contact_atoms_over_3.6_angstrom_from_the_semiconductors": 18, "structure_from_the_learned_potential": {"lattice_angstrom": [[4.615, 2.664, 0.0], [-6.153, 5.329, 0.0], [-2.825, 2.378, 35.695]], "species": ["Mo", "Mo", "Mo", "Mo", "Mo", "Mo", "Si", "Si", "Mo", "Mo", "Mo", "Mo", "Si", "Si", "Si", "Si", "Si", "C", "C", "C", "C", "C", "Si", "Si", "Si", "Si", "Si", "C", "C", "C", "C", "C", "Si", "Si", "Si", "Si", "Si", "C", "C", "C", "C", "C", "Si", "Si", "Si", "Si", "Si", "C", "C", "C", "C", "C", "Si", "Si", "Si", "Si", "Si", "C", "C", "C", "C", "C", "Si", "Si", "Si", "Si", "Si", "C", "C", "C", "C", "C", "Si", "Si", "Si", "Si", "Si", "C", "C", "C", "C", "C", "Si", "Si", "Si", "Si", "Si", "C", "C", "C", "C", "C", "Si", "Si", "Si", "Si", "Si", "Mo", "Mo", "Mo", "Mo", "Mo", "Mo", "Mo", "Mo", "Mo", "Mo", "Mo", "Mo", "Mo", "Mo", "Mo", "Mo", "Mo", "Mo", "Mo", "Mo", "Mo", "Mo", "Mo", "Mo"], "cartesian_positions_angstrom": [[-0.43, 4.232, -15.038], [-2.774, 2.924, -14.951], [-4.828, 4.707, -14.905], [1.652, 2.448, -14.931], [-0.645, 1.146, -14.922], [-2.473, 6.008, -14.863], [-0.259, 5.654, -12.931], [3.752, 2.309, -12.846], [1.766, 4.065, -12.84], [-2.635, 4.469, -12.742], [-0.554, 2.823, -12.74], [1.473, 0.906, -12.438], [-4.574, 4.422, -10.433], [-3.041, 7.128, -10.413], [-1.529, 4.408, -10.402], [-0.045, 1.806, -10.385], [1.534, 4.431, -10.372], [1.544, 0.9, -9.852], [-1.514, 6.216, -9.8], [3.08, 3.541, -9.725], [-3.074, 3.544, -9.733], [-0.004, 3.558, -9.712], [-4.612, 6.224, -7.904], [-1.526, 6.219, -7.888], [3.076, 3.55, -7.851], [-3.077, 3.553, -7.858], [-0.007, 3.553, -7.845], [-3.075, 5.341, -7.27], [-6.14, 5.33, -7.264], [1.537, 2.658, -7.249], [-0.003, 5.332, -7.24], [-1.544, 2.662, -7.232], [-3.076, 5.335, -5.359], [-1.54, 2.664, -5.344], [-0.002, 5.332, -5.347], [0.007, 0.002, -5.357], [1.539, 2.659, -5.35], [1.54, 0.887, -4.719], [-3.078, 3.558, -4.72], [-1.54, 6.22, -4.722], [3.079, 3.549, -4.722], [0.002, 3.553, -4.719], [1.538, 0.888, -2.831], [-3.077, 3.553, -2.831], [-1.538, 6.217, -2.831], [3.077, 3.553, -2.831], [0.0, 3.553, -2.831], [0.0, 1.776, -2.204], [-4.615, 4.441, -2.204], [-3.077, 7.105, -2.204], [1.538, 4.441, -2.204], [-1.538, 4.441, -2.204], [0.0, 1.776, -0.317], [-4.615, 4.441, -0.317], [-3.077, 7.105, -0.317], [1.538, 4.441, -0.317], [-1.538, 4.441, -0.317], [-3.077, 5.329, 0.307], [-1.538, 2.664, 0.307], [0.0, 5.329, 0.307], [0.0, 0.0, 0.307], [1.538, 2.664, 0.307], [-3.077, 5.329, 2.2], [-1.538, 2.664, 2.2], [0.0, 5.329, 2.2], [0.0, 0.0, 2.2], [1.538, 2.664, 2.2], [0.0, 1.776, 2.831], [-4.615, 4.441, 2.831], [-3.077, 7.105, 2.831], [1.538, 4.441, 2.831], [-1.538, 4.441, 2.831], [0.005, 1.771, 4.703], [-4.62, 4.436, 4.718], [-3.076, 7.102, 4.723], [1.538, 4.443, 4.702], [-1.539, 4.441, 4.713], [1.536, 0.879, 5.36], [-3.078, 3.552, 5.344], [-1.541, 6.211, 5.383], [3.078, 3.566, 5.336], [0.004, 3.546, 5.329], [0.01, 3.539, 7.194], [-3.076, 3.548, 7.212], [3.077, 3.578, 7.205], [-4.623, 6.204, 7.242], [-1.545, 6.2, 7.28], [1.557, 2.659, 7.813], [0.027, 5.296, 7.851], [4.587, 2.672, 7.863], [-1.533, 2.706, 7.875], [-3.102, 5.3, 7.894], [1.873, 2.736, 9.67], [0.204, 4.992, 9.7], [4.204, 2.768, 9.72], [-1.512, 3.043, 9.767], [-3.202, 5.158, 9.781], [-3.495, 3.488, 11.65], [-3.22, 6.678, 11.667], [-1.252, 4.852, 11.698], [-1.462, 1.63, 11.71], [0.734, 3.087, 11.723], [-5.453, 5.282, 11.789], [-1.061, 6.385, 13.958], [0.964, 4.609, 13.965], [-1.366, 3.277, 13.97], [0.723, 1.511, 13.969], [-3.353, 5.062, 13.996], [3.016, 2.834, 13.999], [-3.252, 6.619, 16.226], [-1.203, 4.837, 16.243], [0.829, 3.063, 16.239], [-5.556, 5.281, 16.239], [-3.505, 3.501, 16.237], [-1.466, 1.728, 16.229], [-3.383, 5.058, 18.523], [-1.314, 3.282, 18.526], [0.69, 1.52, 18.492], [-1.059, 6.386, 18.479], [0.98, 4.624, 18.495], [3.01, 2.844, 18.496]]}, "structure_relaxed_in_r2scan": {"lattice_angstrom": [[4.615, 2.664, 0.0], [-6.153, 5.329, 0.0], [-2.838, 2.333, 35.68]], "species": ["Mo", "Mo", "Mo", "Mo", "Mo", "Mo", "Si", "Si", "Mo", "Mo", "Mo", "Mo", "Si", "Si", "Si", "Si", "Si", "C", "C", "C", "C", "C", "Si", "Si", "Si", "Si", "Si", "C", "C", "C", "C", "C", "Si", "Si", "Si", "Si", "Si", "C", "C", "C", "C", "C", "Si", "Si", "Si", "Si", "Si", "C", "C", "C", "C", "C", "Si", "Si", "Si", "Si", "Si", "C", "C", "C", "C", "C", "Si", "Si", "Si", "Si", "Si", "C", "C", "C", "C", "C", "Si", "Si", "Si", "Si", "Si", "C", "C", "C", "C", "C", "Si", "Si", "Si", "Si", "Si", "C", "C", "C", "C", "C", "Si", "Si", "Si", "Si", "Si", "Mo", "Mo", "Mo", "Mo", "Mo", "Mo", "Mo", "Mo", "Mo", "Mo", "Mo", "Mo", "Mo", "Mo", "Mo", "Mo", "Mo", "Mo", "Mo", "Mo", "Mo", "Mo", "Mo", "Mo"], "cartesian_positions_angstrom": [[-0.416, 4.264, -15.059], [-2.754, 2.996, -14.98], [-4.794, 4.77, -14.922], [1.691, 2.505, -14.94], [-0.623, 1.211, -14.922], [-2.43, 6.078, -14.863], [-0.278, 5.689, -12.941], [3.769, 2.402, -12.809], [1.757, 4.122, -12.888], [-2.618, 4.503, -12.793], [-0.543, 2.791, -12.741], [1.503, 0.929, -12.422], [-4.571, 4.401, -10.443], [-3.028, 7.126, -10.397], [-1.557, 4.399, -10.422], [-0.052, 1.805, -10.379], [1.539, 4.408, -10.401], [1.545, 0.889, -9.857], [-1.515, 6.203, -9.791], [3.086, 3.529, -9.709], [-3.081, 3.522, -9.719], [-0.013, 3.561, -9.711], [-4.616, 6.212, -7.9], [-1.528, 6.21, -7.889], [3.077, 3.542, -7.849], [-3.083, 3.538, -7.857], [-0.016, 3.549, -7.849], [-3.078, 5.331, -7.264], [-6.142, 5.32, -7.251], [1.532, 2.649, -7.249], [-0.007, 5.324, -7.226], [-1.546, 2.654, -7.221], [-3.079, 5.331, -5.36], [-1.542, 2.66, -5.341], [-0.004, 5.327, -5.344], [0.007, -0.004, -5.354], [1.536, 2.656, -5.352], [1.539, 0.885, -4.716], [-3.079, 3.555, -4.715], [-1.542, 6.216, -4.716], [3.077, 3.545, -4.718], [0.0, 3.549, -4.713], [1.538, 0.888, -2.831], [-3.077, 3.553, -2.831], [-1.538, 6.217, -2.831], [3.077, 3.553, -2.831], [0.0, 3.553, -2.831], [0.0, 1.776, -2.204], [-4.615, 4.441, -2.204], [-3.077, 7.105, -2.204], [1.538, 4.441, -2.204], [-1.538, 4.441, -2.204], [0.0, 1.776, -0.317], [-4.615, 4.441, -0.317], [-3.077, 7.105, -0.317], [1.538, 4.441, -0.317], [-1.538, 4.441, -0.317], [-3.077, 5.329, 0.307], [-1.538, 2.664, 0.307], [0.0, 5.329, 0.307], [0.0, 0.0, 0.307], [1.538, 2.664, 0.307], [-3.077, 5.329, 2.2], [-1.538, 2.664, 2.2], [0.0, 5.329, 2.2], [0.0, 0.0, 2.2], [1.538, 2.664, 2.2], [0.0, 1.776, 2.831], [-4.615, 4.441, 2.831], [-3.077, 7.105, 2.831], [1.538, 4.441, 2.831], [-1.538, 4.441, 2.831], [0.003, 1.774, 4.708], [-4.622, 4.437, 4.722], [-3.078, 7.104, 4.727], [1.538, 4.444, 4.706], [-1.54, 4.442, 4.716], [1.534, 0.88, 5.357], [-3.079, 3.553, 5.34], [-1.543, 6.211, 5.382], [3.076, 3.568, 5.336], [0.004, 3.548, 5.327], [0.007, 3.542, 7.198], [-3.076, 3.551, 7.218], [3.073, 3.575, 7.213], [-4.625, 6.2, 7.247], [-1.552, 6.201, 7.29], [1.551, 2.655, 7.813], [0.025, 5.297, 7.847], [4.582, 2.673, 7.864], [-1.532, 2.708, 7.869], [-3.107, 5.298, 7.901], [1.852, 2.705, 9.668], [0.194, 5.036, 9.697], [4.192, 2.787, 9.712], [-1.486, 3.032, 9.766], [-3.226, 5.16, 9.791], [-3.497, 3.5, 11.645], [-3.209, 6.691, 11.668], [-1.251, 4.854, 11.673], [-1.445, 1.64, 11.707], [0.725, 3.101, 11.717], [-5.426, 5.286, 11.767], [-1.042, 6.4, 13.946], [0.973, 4.612, 13.949], [-1.355, 3.279, 13.958], [0.735, 1.513, 13.95], [-3.336, 5.066, 13.97], [3.03, 2.84, 13.989], [-3.24, 6.624, 16.199], [-1.189, 4.852, 16.22], [0.849, 3.071, 16.222], [-5.542, 5.294, 16.222], [-3.495, 3.51, 16.22], [-1.445, 1.738, 16.199], [-3.367, 5.064, 18.49], [-1.307, 3.293, 18.506], [0.712, 1.527, 18.464], [-1.052, 6.392, 18.463], [0.997, 4.634, 18.462], [3.023, 2.857, 18.479]]}}, {"contact_face": "(110)", "contact_strains_percent": [5.7, -5.3], "area_angstrom2": 49.2, "formula": "C48Mo40Si56", "electron_barrier_eV": 0.45, "hole_barrier_eV": 2.46, "interface_energy_J_per_m2": 1.67, "rough_electron_barrier_at_the_opposite_face_eV": 0.27, "k_mesh": [6, 4, 1], "largest_force_eV_per_angstrom": 0.096, "relaxation_settled": true, "thickest_mixed_layer_angstrom": 0.5, "contact_atoms": 40, "contact_atoms_over_3.6_angstrom_from_the_semiconductors": 23, "structure_from_the_learned_potential": {"lattice_angstrom": [[4.615, 2.664, 0.0], [-4.615, 7.993, 0.0], [3.229, -3.385, 35.245]], "species": ["Mo", "Mo", "Mo", "Mo", "Mo", "Mo", "Mo", "Si", "Si", "Mo", "Mo", "Mo", "Mo", "Mo", "Si", "Si", "Si", "Si", "Si", "Si", "C", "C", "C", "C", "C", "C", "Si", "Si", "Si", "Si", "Si", "Si", "C", "C", "C", "C", "C", "C", "Si", "Si", "Si", "Si", "Si", "Si", "C", "C", "C", "C", "C", "C", "Si", "Si", "Si", "Si", "Si", "Si", "C", "C", "C", "C", "C", "C", "Si", "Si", "Si", "Si", "Si", "Si", "C", "C", "C", "C", "C", "C", "Si", "Si", "Si", "Si", "Si", "Si", "C", "C", "C", "C", "C", "C", "Si", "Si", "Si", "Si", "Si", "Si", "C", "C", "C", "C", "C", "C", "Si", "Si", "Si", "Si", "Si", "Si", "C", "C", "C", "C", "C", "C", "Si", "Si", "Si", "Si", "Si", "Si", "Mo", "Mo", "Mo", "Mo", "Mo", "Mo", "Mo", "Mo", "Mo", "Mo", "Mo", "Mo", "Mo", "Mo", "Mo", "Mo", "Mo", "Mo", "Mo", "Mo", "Mo", "Mo", "Mo", "Mo", "Mo", "Mo", "Mo", "Mo"], "cartesian_positions_angstrom": [[3.789, 2.248, -14.737], [0.386, 1.842, -14.707], [-2.035, 7.981, -14.683], [1.752, 4.121, -14.583], [1.215, 8.37, -14.545], [-1.51, 3.746, -14.482], [-0.12, 6.076, -14.479], [1.995, 1.992, -12.852], [-3.651, 7.828, -12.828], [3.387, 3.902, -12.364], [-0.43, 8.577, -12.346], [1.499, 6.24, -12.342], [0.102, 3.733, -12.337], [-1.728, 6.072, -12.323], [-3.096, 7.113, -10.391], [3.056, 1.783, -10.385], [1.572, 4.469, -10.367], [-0.024, 7.059, -10.356], [-1.543, 4.415, -10.35], [0.076, 1.812, -10.349], [-0.016, 8.873, -9.793], [3.109, 3.569, -9.796], [-1.565, 6.195, -9.755], [0.028, 3.574, -9.752], [1.535, 6.216, -9.74], [-3.061, 8.881, -9.744], [-0.011, 8.874, -7.873], [3.091, 3.561, -7.875], [-1.552, 6.211, -7.856], [0.01, 3.567, -7.856], [-3.07, 8.88, -7.851], [1.535, 6.221, -7.849], [-1.532, 2.67, -7.261], [1.549, 2.672, -7.263], [0.0, 10.653, -7.262], [1.529, 7.995, -7.252], [-0.003, 5.336, -7.249], [-1.539, 7.986, -7.25], [-3.08, 5.331, -5.344], [-1.537, 7.992, -5.344], [-1.535, 2.666, -5.347], [-0.001, 5.331, -5.343], [0.001, -0.001, -5.349], [1.544, 2.668, -5.349], [-0.002, 8.882, -4.723], [1.539, 0.89, -4.73], [1.539, 6.218, -4.727], [-1.54, 6.216, -4.723], [3.08, 3.554, -4.726], [0.002, 3.553, -4.727], [0.0, 8.882, -2.831], [1.538, 0.888, -2.831], [1.538, 6.217, -2.831], [-1.538, 6.217, -2.831], [3.077, 3.553, -2.831], [0.0, 3.553, -2.831], [-1.538, 9.77, -2.204], [0.0, 1.776, -2.204], [0.0, 7.105, -2.204], [-3.077, 7.105, -2.204], [1.538, 4.441, -2.204], [-1.538, 4.441, -2.204], [-1.538, 9.77, -0.317], [0.0, 1.776, -0.317], [0.0, 7.105, -0.317], [-3.077, 7.105, -0.317], [1.538, 4.441, -0.317], [-1.538, 4.441, -0.317], [-3.077, 5.329, 0.307], [-1.538, 7.993, 0.307], [-1.538, 2.664, 0.307], [0.0, 5.329, 0.307], [0.0, 0.0, 0.307], [1.538, 2.664, 0.307], [-3.077, 5.329, 2.2], [-1.538, 7.993, 2.2], [-1.538, 2.664, 2.2], [0.0, 5.329, 2.2], [0.0, 0.0, 2.2], [1.538, 2.664, 2.2], [-1.538, 9.77, 2.831], [0.0, 1.776, 2.831], [0.0, 7.105, 2.831], [-3.077, 7.105, 2.831], [1.538, 4.441, 2.831], [-1.538, 4.441, 2.831], [-1.539, 9.768, 4.709], [-0.003, 1.767, 4.714], [0.005, 7.111, 4.703], [-3.073, 7.109, 4.701], [1.533, 4.436, 4.718], [-1.541, 4.437, 4.711], [0.008, 8.891, 5.34], [1.542, 0.884, 5.354], [1.531, 6.216, 5.357], [-1.533, 6.225, 5.323], [3.072, 3.543, 5.362], [-0.008, 3.538, 5.357], [-1.525, 6.235, 7.181], [0.025, 8.904, 7.209], [-3.062, 8.879, 7.231], [-0.026, 3.52, 7.234], [3.064, 3.531, 7.24], [1.519, 6.212, 7.238], [-3.05, 5.354, 7.829], [-0.038, 5.303, 7.837], [-1.494, 8.015, 7.849], [3.031, 5.297, 7.873], [0.016, 0.013, 7.882], [1.521, 2.645, 7.89], [-2.83, 5.514, 9.676], [-0.274, 5.157, 9.685], [-1.289, 8.086, 9.719], [2.828, 5.213, 9.732], [0.085, 0.061, 9.767], [1.465, 2.591, 9.771], [1.149, 4.556, 11.554], [0.389, 8.774, 11.56], [-0.205, 2.247, 11.608], [-2.859, 8.421, 11.606], [-2.132, 4.185, 11.622], [-0.939, 6.488, 11.634], [3.083, 2.673, 11.653], [0.772, 6.666, 13.834], [-0.527, 4.371, 13.87], [-2.548, 6.296, 13.874], [2.753, 4.758, 13.902], [-1.211, 8.577, 13.903], [1.428, 2.482, 13.908], [0.117, 0.19, 13.907], [-2.196, 4.197, 16.121], [1.108, 4.576, 16.12], [-0.21, 2.281, 16.134], [0.425, 8.76, 16.127], [-0.891, 6.478, 16.117], [3.079, 2.666, 16.147], [-2.86, 8.383, 16.143], [0.762, 6.672, 18.342], [-0.541, 4.37, 18.345], [2.768, 4.739, 18.377], [-1.218, 8.589, 18.415], [-2.551, 6.31, 18.37], [1.437, 2.465, 18.421], [0.11, 0.201, 18.437]]}, "structure_relaxed_in_r2scan": {"lattice_angstrom": [[4.615, 2.664, 0.0], [-4.615, 7.993, 0.0], [3.259, -3.407, 35.23]], "species": ["Mo", "Mo", "Mo", "Mo", "Mo", "Mo", "Mo", "Si", "Si", "Mo", "Mo", "Mo", "Mo", "Mo", "Si", "Si", "Si", "Si", "Si", "Si", "C", "C", "C", "C", "C", "C", "Si", "Si", "Si", "Si", "Si", "Si", "C", "C", "C", "C", "C", "C", "Si", "Si", "Si", "Si", "Si", "Si", "C", "C", "C", "C", "C", "C", "Si", "Si", "Si", "Si", "Si", "Si", "C", "C", "C", "C", "C", "C", "Si", "Si", "Si", "Si", "Si", "Si", "C", "C", "C", "C", "C", "C", "Si", "Si", "Si", "Si", "Si", "Si", "C", "C", "C", "C", "C", "C", "Si", "Si", "Si", "Si", "Si", "Si", "C", "C", "C", "C", "C", "C", "Si", "Si", "Si", "Si", "Si", "Si", "C", "C", "C", "C", "C", "C", "Si", "Si", "Si", "Si", "Si", "Si", "Mo", "Mo", "Mo", "Mo", "Mo", "Mo", "Mo", "Mo", "Mo", "Mo", "Mo", "Mo", "Mo", "Mo", "Mo", "Mo", "Mo", "Mo", "Mo", "Mo", "Mo", "Mo", "Mo", "Mo", "Mo", "Mo", "Mo", "Mo"], "cartesian_positions_angstrom": [[3.771, 2.282, -14.73], [0.37, 1.894, -14.706], [-2.073, 7.994, -14.694], [1.751, 4.169, -14.584], [1.171, 8.379, -14.566], [-1.531, 3.786, -14.505], [-0.155, 6.094, -14.494], [1.992, 1.98, -12.867], [-3.679, 7.842, -12.836], [3.379, 3.874, -12.324], [-0.447, 8.589, -12.331], [1.5, 6.252, -12.332], [0.108, 3.742, -12.358], [-1.748, 6.087, -12.332], [-3.069, 7.114, -10.403], [3.053, 1.77, -10.4], [1.562, 4.47, -10.396], [-0.017, 7.052, -10.38], [-1.541, 4.414, -10.378], [0.082, 1.806, -10.365], [-0.001, 8.88, -9.796], [3.101, 3.558, -9.799], [-1.55, 6.193, -9.731], [0.027, 3.568, -9.736], [1.54, 6.216, -9.725], [-3.06, 8.877, -9.719], [-0.01, 8.874, -7.887], [3.087, 3.558, -7.89], [-1.546, 6.208, -7.857], [0.011, 3.563, -7.86], [-3.071, 8.879, -7.852], [1.537, 6.218, -7.856], [-1.531, 2.665, -7.255], [1.549, 2.67, -7.251], [-0.003, 10.652, -7.257], [1.529, 7.994, -7.246], [-0.0, 5.332, -7.237], [-1.535, 7.987, -7.243], [-3.08, 5.33, -5.349], [-1.535, 7.991, -5.349], [-1.535, 2.662, -5.352], [-0.0, 5.328, -5.346], [-0.002, -0.003, -5.354], [1.543, 2.667, -5.352], [-0.0, 8.881, -4.718], [1.538, 0.887, -4.726], [1.54, 6.217, -4.722], [-1.539, 6.216, -4.719], [3.079, 3.553, -4.72], [0.002, 3.552, -4.721], [0.0, 8.882, -2.831], [1.538, 0.888, -2.831], [1.538, 6.217, -2.831], [-1.538, 6.217, -2.831], [3.077, 3.553, -2.831], [0.0, 3.553, -2.831], [-1.538, 9.77, -2.204], [0.0, 1.776, -2.204], [0.0, 7.105, -2.204], [-3.077, 7.105, -2.204], [1.538, 4.441, -2.204], [-1.538, 4.441, -2.204], [-1.538, 9.77, -0.317], [0.0, 1.776, -0.317], [0.0, 7.105, -0.317], [-3.077, 7.105, -0.317], [1.538, 4.441, -0.317], [-1.538, 4.441, -0.317], [-3.077, 5.329, 0.307], [-1.538, 7.993, 0.307], [-1.538, 2.664, 0.307], [0.0, 5.329, 0.307], [0.0, 0.0, 0.307], [1.538, 2.664, 0.307], [-3.077, 5.329, 2.2], [-1.538, 7.993, 2.2], [-1.538, 2.664, 2.2], [0.0, 5.329, 2.2], [0.0, 0.0, 2.2], [1.538, 2.664, 2.2], [-1.538, 9.77, 2.831], [0.0, 1.776, 2.831], [0.0, 7.105, 2.831], [-3.077, 7.105, 2.831], [1.538, 4.441, 2.831], [-1.538, 4.441, 2.831], [-1.537, 9.769, 4.719], [-0.001, 1.769, 4.722], [0.006, 7.111, 4.714], [-3.073, 7.11, 4.712], [1.535, 4.437, 4.726], [-1.541, 4.439, 4.72], [0.009, 8.89, 5.341], [1.543, 0.887, 5.353], [1.533, 6.217, 5.356], [-1.532, 6.225, 5.325], [3.074, 3.546, 5.356], [-0.007, 3.542, 5.352], [-1.523, 6.234, 7.198], [0.026, 8.902, 7.227], [-3.061, 8.882, 7.246], [-0.023, 3.527, 7.241], [3.066, 3.537, 7.248], [1.523, 6.215, 7.252], [-3.047, 5.354, 7.834], [-0.033, 5.309, 7.842], [-1.495, 8.012, 7.846], [3.037, 5.303, 7.87], [0.015, 0.012, 7.872], [1.522, 2.651, 7.878], [-2.828, 5.516, 9.693], [-0.259, 5.16, 9.702], [-1.33, 8.07, 9.728], [2.859, 5.229, 9.747], [0.066, 0.044, 9.764], [1.47, 2.625, 9.769], [1.161, 4.605, 11.568], [0.366, 8.75, 11.554], [-0.186, 2.284, 11.596], [-2.893, 8.404, 11.593], [-2.122, 4.196, 11.646], [-0.964, 6.486, 11.653], [3.075, 2.682, 11.623], [0.762, 6.681, 13.792], [-0.54, 4.378, 13.855], [-2.553, 6.308, 13.864], [2.76, 4.759, 13.88], [-1.231, 8.59, 13.876], [1.432, 2.491, 13.872], [0.106, 0.202, 13.869], [-2.191, 4.208, 16.113], [1.117, 4.6, 16.09], [-0.209, 2.299, 16.105], [0.414, 8.76, 16.095], [-0.909, 6.482, 16.109], [3.079, 2.672, 16.117], [-2.87, 8.394, 16.109], [0.763, 6.685, 18.327], [-0.547, 4.38, 18.334], [2.77, 4.743, 18.357], [-1.222, 8.602, 18.394], [-2.556, 6.325, 18.349], [1.432, 2.474, 18.392], [0.103, 0.207, 18.401]]}}], "notes_on_the_results": {"notes": ["the search could add or remove atoms at the chemical potentials given, as if from a reservoir, and the interface energy includes what that gained; had the two crystals been their only source, with pure elements left over, the same cells would give 2.21 J/m², or less if those elements reacted in turn"]}, "run_times": ["structure search with the learned potential PET-MAD, 4 runs (69 to 167 atoms): 432 to 937 s each on 16 vCPUs (AMD EPYC).", "r²SCAN relaxation in our DFT code, 4 runs (69 to 167 atoms): 46 to 354 s each on 16 vCPUs (AMD EPYC).", "r²SCAN single point in our DFT code (167 atoms): 731 s on 16 vCPUs (AMD EPYC).", "r²SCAN single point in our DFT code, 3 runs (69 to 144 atoms): 46 to 169 s each on 16 vCPUs (AMD EPYC)."]}